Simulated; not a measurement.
{"formula": "Zr3Cu4Al2", "space_group": "C2/m", "property": "plasma frequency and Fermi velocity", "method": {"name": "r²SCAN", "program": "The DFT code and BoltzTraP2 26.3.1", "known_error": "In our tests on 28 metals, its plasma frequencies missed the measured ones by 13% in the median and were mostly too high, most of all in the magnets Fe and FeSn, at 1.7 and 2.6 times the measured."}, "notes": ["BoltzTraP2 interpolated the bands from 1079 irreducible k-points. The sums over the Fermi surface are at 300 K, without spin–orbit coupling. The plasma frequency is Drude's, unscreened. All electrons are taken to have one mean free path λ, which isn't calculated. Correlations that make electrons heavier are left out."], "structure": {"cell": {"a": 9.878, "b": 4.176, "c": 7.987, "beta": 116.09}, "sites": [["Zr", "2a", 0, 0, 0], ["Zr", "4i", 0.3462, 0, 0.3142], ["Cu", "4i", 0.0876, 0, 0.4229], ["Cu", "4i", 0.2903, 0, 0.9535], ["Al", "4i", 0.3693, 0, 0.7036]], "relaxed_in": "r²SCAN", "starting_structure": "a calculated one from the Alexandria database"}, "values": {"plasma_frequency_eV": 2.96, "rms_fermi_velocity_1e5_m_per_s": 2.83, "resistivity_times_mean_free_path_1e-16_ohm_m2": 17.5, "lowest_plasma_frequency_eV": 2.39, "highest_plasma_frequency_eV": 3.51, "resistivity_times_mean_free_path_along_best_axis_1e-16_ohm_m2": 12.4, "resistivity_times_mean_free_path_along_worst_axis_1e-16_ohm_m2": 24.5}, "ground_state": {"method": "r²SCAN", "program": "dft", "energy_above_hull_meV_per_atom": 79, "magnetic_order": "none"}, "notes_on_the_results": {"notes": ["The plasma frequency is 3.51 eV at 10° from a, 2.85 along b and 2.39 at 10° from the normal to the ab plane, with a root mean square of 2.96. On their own k-mesh, these sums have 0.69 states per eV and atom at the Fermi level.", "The resistivity times λ is 12.4 × 10⁻¹⁶ Ω m² at 10° from a, 19.8 along b and 24.5 at 10° from the normal to the ab plane, with a harmonic mean of 17.5."]}, "run_times": {"this_property": ["r²SCAN single point with band energies, 5 runs (9 atoms, 288 k-points): from 10 s (bands at 148 k-points) to 22 s (bands at 1,079 k-points) on 16 vCPUs (AMD EPYC), summing to 82 s.", "BoltzTraP2, band interpolation and Boltzmann transport, 3 runs (9 atoms, 6 bands): from 3 s (148 irreducible k-points) to 7 s (1,079 irreducible k-points) on 4 vCPUs (Intel Xeon), summing to 13 s.", "Together these used 23 vCPU-minutes."]}}